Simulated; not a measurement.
{"series": "Responses to fields and strains: GaN with n Sc on cation sites, in a cell of 48 formula units, with the dopants in quasi-random arrangement 3, stress-free", "what_changes": "the number n", "about": "These values are gathered from the members' own records, and the series may have further members that aren't given here. A pair of members is compared in the methods that have both. The methods disagree on it if two put it in opposite orders, each by more than any stated margin, and it's otherwise too close to tell if one is within that margin. Signs are counted likewise. A percentage is null where the mean size is within the margin. Agreement between methods doesn't show that they're right.", "quantities": [{"quantity": "the wurtzite phase's static permittivity along c", "methods_and_checks": ["DFT, for one domain at 0 K, from structures that the learned potential PET-MAD proposed. Each functional has its own relaxations. Against measurements, the static permittivity of stress-free cells in r²SCAN+rVV10 had errors of +0 to +1% (2 values) in GaN."], "members": [{"member": "n = 0 (Ga48N48)", "r²SCAN+rVV10": 10.54, "r²SCAN": 10.63, "PBEsol": 11.19, "LDA": 10.7, "HSE06": 10.28}, {"member": "n = 8 (Ga40Sc8N48)", "r²SCAN+rVV10": 11.55, "r²SCAN": 11.64, "PBEsol": 12.22, "LDA": 11.79, "HSE06": 11.25}, {"member": "n = 12 (Ga36Sc12N48)", "r²SCAN+rVV10": 12.32, "r²SCAN": 12.38, "PBEsol": 13.02, "LDA": 12.61, "HSE06": 11.96}, {"member": "n = 16 (Ga32Sc16N48)", "r²SCAN+rVV10": 13.07, "r²SCAN": 13.11, "PBEsol": 13.86, "LDA": 13.5, "HSE06": 12.65}, {"member": "n = 20 (Ga28Sc20N48)", "r²SCAN+rVV10": 14.34, "r²SCAN": 14.26, "PBEsol": 15.2, "LDA": 15.01, "HSE06": 13.7}, {"member": "n = 24 (Ga24Sc24N48)", "r²SCAN+rVV10": 15.99, "r²SCAN": 15.62, "PBEsol": 17.12, "LDA": 17.49, "HSE06": 14.92}], "agreement": {"margin": 0.05, "all methods": {"on_each_member's_sign": {"agree": 6, "disagree": 0}, "on_each_pair's_order": {"agree": 15, "disagree": 0}}, "r²SCAN against r²SCAN+rVV10": {"on_each_member's_sign": {"agree": 6, "disagree": 0}, "on_each_pair's_order": {"agree": 15, "disagree": 0}, "mean_difference": -0.0283, "mean_absolute_difference_as_percent_of_the_mean_size": 0.9, "mean_absolute_difference_in_changes_between_members_as_percent_of_their_mean_size": 7.8}, "PBEsol against r²SCAN+rVV10": {"on_each_member's_sign": {"agree": 6, "disagree": 0}, "on_each_pair's_order": {"agree": 15, "disagree": 0}, "mean_difference": 0.8, "mean_absolute_difference_as_percent_of_the_mean_size": 6.2, "mean_absolute_difference_in_changes_between_members_as_percent_of_their_mean_size": 8.4}, "LDA against r²SCAN+rVV10": {"on_each_member's_sign": {"agree": 6, "disagree": 0}, "on_each_pair's_order": {"agree": 15, "disagree": 0}, "mean_difference": 0.548, "mean_absolute_difference_as_percent_of_the_mean_size": 4.2, "mean_absolute_difference_in_changes_between_members_as_percent_of_their_mean_size": 22.4}, "HSE06 against r²SCAN+rVV10": {"on_each_member's_sign": {"agree": 6, "disagree": 0}, "on_each_pair's_order": {"agree": 15, "disagree": 0}, "mean_difference": -0.508, "mean_absolute_difference_as_percent_of_the_mean_size": 3.9, "mean_absolute_difference_in_changes_between_members_as_percent_of_their_mean_size": 14.1}}}, {"quantity": "the wurtzite phase's e33, in C/m²", "methods_and_checks": ["DFT, for one domain at 0 K, from structures that the learned potential PET-MAD proposed. Each functional has its own relaxations. This quantity wasn't checked against measurements in GaN."], "members": [{"member": "n = 0 (Ga48N48)", "r²SCAN+rVV10": 0.79, "r²SCAN": 0.73, "PBEsol": 0.75, "LDA": 0.81, "HSE06": 0.77}, {"member": "n = 8 (Ga40Sc8N48)", "r²SCAN+rVV10": 1.14, "r²SCAN": 1.06, "PBEsol": 1.09, "LDA": 1.16, "HSE06": 1.1}, {"member": "n = 12 (Ga36Sc12N48)", "r²SCAN+rVV10": 1.45, "r²SCAN": 1.36, "PBEsol": 1.4, "LDA": 1.5, "HSE06": 1.39}, {"member": "n = 16 (Ga32Sc16N48)", "r²SCAN+rVV10": 1.73, "r²SCAN": 1.63, "PBEsol": 1.72, "LDA": 1.83, "HSE06": 1.66}, {"member": "n = 20 (Ga28Sc20N48)", "r²SCAN+rVV10": 2.31, "r²SCAN": 2.14, "PBEsol": 2.31, "LDA": 2.52, "HSE06": 2.14}, {"member": "n = 24 (Ga24Sc24N48)", "r²SCAN+rVV10": 2.92, "r²SCAN": 2.66, "PBEsol": 3.0, "LDA": 3.37, "HSE06": 2.62}], "agreement": {"margin": 0.015, "all methods": {"on_each_member's_sign": {"agree": 6, "disagree": 0}, "on_each_pair's_order": {"agree": 15, "disagree": 0}}, "r²SCAN against r²SCAN+rVV10": {"on_each_member's_sign": {"agree": 6, "disagree": 0}, "on_each_pair's_order": {"agree": 15, "disagree": 0}, "mean_difference": -0.127, "mean_absolute_difference_as_percent_of_the_mean_size": 7.4, "mean_absolute_difference_in_changes_between_members_as_percent_of_their_mean_size": 8.9}, "PBEsol against r²SCAN+rVV10": {"on_each_member's_sign": {"agree": 6, "disagree": 0}, "on_each_pair's_order": {"agree": 15, "disagree": 0}, "mean_difference": -0.0117, "mean_absolute_difference_as_percent_of_the_mean_size": 2.2, "mean_absolute_difference_in_changes_between_members_as_percent_of_their_mean_size": 5.7}, "LDA against r²SCAN+rVV10": {"on_each_member's_sign": {"agree": 6, "disagree": 0}, "on_each_pair's_order": {"agree": 15, "disagree": 0}, "mean_difference": 0.142, "mean_absolute_difference_as_percent_of_the_mean_size": 8.2, "mean_absolute_difference_in_changes_between_members_as_percent_of_their_mean_size": 19.2}, "HSE06 against r²SCAN+rVV10": {"on_each_member's_sign": {"agree": 6, "disagree": 0}, "on_each_pair's_order": {"agree": 15, "disagree": 0}, "mean_difference": -0.11, "mean_absolute_difference_as_percent_of_the_mean_size": 6.4, "mean_absolute_difference_in_changes_between_members_as_percent_of_their_mean_size": 12.5}}}, {"quantity": "the wurtzite phase's d33 with its plane clamped, in pm/V", "methods_and_checks": ["DFT, for one domain at 0 K, from structures that the learned potential PET-MAD proposed. Each functional has its own relaxations. This quantity wasn't checked against measurements in GaN."], "members": [{"member": "n = 0 (Ga48N48)", "r²SCAN+rVV10": 1.96, "r²SCAN": 1.82, "PBEsol": 1.96, "LDA": 1.98, "HSE06": 1.92}, {"member": "n = 8 (Ga40Sc8N48)", "r²SCAN+rVV10": 3.59, "r²SCAN": 3.39, "PBEsol": 3.64, "LDA": 3.65, "HSE06": 3.48}, {"member": "n = 12 (Ga36Sc12N48)", "r²SCAN+rVV10": 5.43, "r²SCAN": 5.09, "PBEsol": 5.5, "LDA": 5.59, "HSE06": 5.13}, {"member": "n = 16 (Ga32Sc16N48)", "r²SCAN+rVV10": 7.34, "r²SCAN": 6.88, "PBEsol": 7.72, "LDA": 7.85, "HSE06": 6.91}, {"member": "n = 20 (Ga28Sc20N48)", "r²SCAN+rVV10": 12.64, "r²SCAN": 11.37, "PBEsol": 13.38, "LDA": 14.48, "HSE06": 11.1}, {"member": "n = 24 (Ga24Sc24N48)", "note": "Its own record lists a doubt. The wurtzite phase's softest strain has a modulus of 49 GPa in r²SCAN+rVV10, 56 GPa in r²SCAN, 41 GPa in PBEsol, 36 GPa in LDA and 60 GPa in HSE06, so the constants d that involve it are uncertain.", "r²SCAN+rVV10": 20.42, "r²SCAN": 17.65, "PBEsol": 22.93, "LDA": 25.89, "HSE06": 16.94}], "agreement": {"margin": 0.05, "all methods": {"on_each_member's_sign": {"agree": 6, "disagree": 0}, "on_each_pair's_order": {"agree": 15, "disagree": 0}}, "r²SCAN against r²SCAN+rVV10": {"on_each_member's_sign": {"agree": 6, "disagree": 0}, "on_each_pair's_order": {"agree": 15, "disagree": 0}, "mean_difference": -0.863, "mean_absolute_difference_as_percent_of_the_mean_size": 10.1, "mean_absolute_difference_in_changes_between_members_as_percent_of_their_mean_size": 13.6}, "PBEsol against r²SCAN+rVV10": {"on_each_member's_sign": {"agree": 6, "disagree": 0}, "on_each_pair's_order": {"agree": 15, "disagree": 0}, "mean_difference": 0.625, "mean_absolute_difference_as_percent_of_the_mean_size": 7.3, "mean_absolute_difference_in_changes_between_members_as_percent_of_their_mean_size": 12.3}, "LDA against r²SCAN+rVV10": {"on_each_member's_sign": {"agree": 6, "disagree": 0}, "on_each_pair's_order": {"agree": 15, "disagree": 0}, "mean_difference": 1.34, "mean_absolute_difference_as_percent_of_the_mean_size": 15.7, "mean_absolute_difference_in_changes_between_members_as_percent_of_their_mean_size": 27.1}, "HSE06 against r²SCAN+rVV10": {"on_each_member's_sign": {"agree": 6, "disagree": 0}, "on_each_pair's_order": {"agree": 15, "disagree": 0}, "mean_difference": -0.983, "mean_absolute_difference_as_percent_of_the_mean_size": 11.5, "mean_absolute_difference_in_changes_between_members_as_percent_of_their_mean_size": 17.8}}}, {"quantity": "the wurtzite phase's thickness coupling kt², in %", "methods_and_checks": ["DFT, for one domain at 0 K, from structures that the learned potential PET-MAD proposed. Each functional has its own relaxations. This quantity wasn't checked against measurements in GaN."], "members": [{"member": "n = 0 (Ga48N48)", "r²SCAN+rVV10": 1.6, "r²SCAN": 1.4, "PBEsol": 1.5, "LDA": 1.7, "HSE06": 1.6}, {"member": "n = 8 (Ga40Sc8N48)", "r²SCAN+rVV10": 3.8, "r²SCAN": 3.4, "PBEsol": 3.5, "LDA": 3.9, "HSE06": 3.7}, {"member": "n = 12 (Ga36Sc12N48)", "r²SCAN+rVV10": 6.7, "r²SCAN": 5.9, "PBEsol": 6.3, "LDA": 7.0, "HSE06": 6.3}, {"member": "n = 16 (Ga32Sc16N48)", "r²SCAN+rVV10": 9.9, "r²SCAN": 8.8, "PBEsol": 9.8, "LDA": 10.7, "HSE06": 9.3}, {"member": "n = 20 (Ga28Sc20N48)", "r²SCAN+rVV10": 18.7, "r²SCAN": 16.2, "PBEsol": 18.7, "LDA": 21.5, "HSE06": 16.4}, {"member": "n = 24 (Ga24Sc24N48)", "r²SCAN+rVV10": 29.6, "r²SCAN": 25.3, "PBEsol": 31.2, "LDA": 36.0, "HSE06": 25.1}], "agreement": {"margin": 0.15, "all methods": {"on_each_member's_sign": {"agree": 6, "disagree": 0}, "on_each_pair's_order": {"agree": 15, "disagree": 0}}, "r²SCAN against r²SCAN+rVV10": {"on_each_member's_sign": {"agree": 6, "disagree": 0}, "on_each_pair's_order": {"agree": 15, "disagree": 0}, "mean_difference": -1.55, "mean_absolute_difference_as_percent_of_the_mean_size": 13.2, "mean_absolute_difference_in_changes_between_members_as_percent_of_their_mean_size": 14.4}, "PBEsol against r²SCAN+rVV10": {"on_each_member's_sign": {"agree": 6, "disagree": 0}, "on_each_pair's_order": {"agree": 15, "disagree": 0}, "mean_difference": 0.117, "mean_absolute_difference_as_percent_of_the_mean_size": 3.6, "mean_absolute_difference_in_changes_between_members_as_percent_of_their_mean_size": 5.8}, "LDA against r²SCAN+rVV10": {"on_each_member's_sign": {"agree": 6, "disagree": 0}, "on_each_pair's_order": {"agree": 15, "disagree": 0}, "mean_difference": 1.75, "mean_absolute_difference_as_percent_of_the_mean_size": 14.9, "mean_absolute_difference_in_changes_between_members_as_percent_of_their_mean_size": 21.3}, "HSE06 against r²SCAN+rVV10": {"on_each_member's_sign": {"agree": 6, "disagree": 0}, "on_each_pair's_order": {"agree": 15, "disagree": 0}, "mean_difference": -1.32, "mean_absolute_difference_as_percent_of_the_mean_size": 11.2, "mean_absolute_difference_in_changes_between_members_as_percent_of_their_mean_size": 15.6}}}, {"quantity": "the wurtzite phase's C33, in GPa", "methods_and_checks": ["DFT, for one domain at 0 K, from structures that the learned potential PET-MAD proposed. Each functional has its own relaxations. Against measurements, the stiffness of stress-free cells in r²SCAN+rVV10 had errors of −2 to +5% (5 values) in GaN."], "members": [{"member": "n = 0 (Ga48N48)", "r²SCAN+rVV10": 404.0, "r²SCAN": 399.0, "PBEsol": 382.0, "LDA": 409.0, "HSE06": 401.0}, {"member": "n = 8 (Ga40Sc8N48)", "r²SCAN+rVV10": 316.0, "r²SCAN": 314.0, "PBEsol": 300.0, "LDA": 319.0, "HSE06": 317.0}, {"member": "n = 12 (Ga36Sc12N48)", "r²SCAN+rVV10": 268.0, "r²SCAN": 268.0, "PBEsol": 255.0, "LDA": 268.0, "HSE06": 272.0}, {"member": "n = 16 (Ga32Sc16N48)", "r²SCAN+rVV10": 236.0, "r²SCAN": 237.0, "PBEsol": 223.0, "LDA": 233.0, "HSE06": 240.0}, {"member": "n = 20 (Ga28Sc20N48)", "r²SCAN+rVV10": 183.0, "r²SCAN": 189.0, "PBEsol": 172.0, "LDA": 174.0, "HSE06": 193.0}, {"member": "n = 24 (Ga24Sc24N48)", "r²SCAN+rVV10": 143.0, "r²SCAN": 151.0, "PBEsol": 131.0, "LDA": 130.0, "HSE06": 155.0}], "agreement": {"margin": 1.5, "all methods": {"on_each_member's_sign": {"agree": 6, "disagree": 0}, "on_each_pair's_order": {"agree": 15, "disagree": 0}}, "r²SCAN against r²SCAN+rVV10": {"on_each_member's_sign": {"agree": 6, "disagree": 0}, "on_each_pair's_order": {"agree": 15, "disagree": 0}, "mean_difference": 1.33, "mean_absolute_difference_as_percent_of_the_mean_size": 1.4, "mean_absolute_difference_in_changes_between_members_as_percent_of_their_mean_size": 5.2}, "PBEsol against r²SCAN+rVV10": {"on_each_member's_sign": {"agree": 6, "disagree": 0}, "on_each_pair's_order": {"agree": 15, "disagree": 0}, "mean_difference": -14.5, "mean_absolute_difference_as_percent_of_the_mean_size": 5.6, "mean_absolute_difference_in_changes_between_members_as_percent_of_their_mean_size": 3.9}, "LDA against r²SCAN+rVV10": {"on_each_member's_sign": {"agree": 6, "disagree": 0}, "on_each_pair's_order": {"agree": 15, "disagree": 0}, "mean_difference": -2.83, "mean_absolute_difference_as_percent_of_the_mean_size": 2.1, "mean_absolute_difference_in_changes_between_members_as_percent_of_their_mean_size": 7.4}, "HSE06 against r²SCAN+rVV10": {"on_each_member's_sign": {"agree": 6, "disagree": 0}, "on_each_pair's_order": {"agree": 15, "disagree": 0}, "mean_difference": 4.67, "mean_absolute_difference_as_percent_of_the_mean_size": 2.2, "mean_absolute_difference_in_changes_between_members_as_percent_of_their_mean_size": 5.9}}}]}